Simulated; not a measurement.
{"material": "amorphous SiO₂/largely crystalline HfO₂ with an oxide layer of 50% Be and 50% Ra", "family": "dipole layers between amorphous silica and largely crystalline hafnia", "design": {"dopant": "Ra", "codopant": "Be", "share": 50}, "added_cations_1e14_per_cm2": {"Be": 3.63, "Ra": 3.63}, "method": "Learned potentials made this structure. NEP89 quenched the two films, and PET-MAD relaxed them, and then, with every mass set to 25 u, melted the middle of the stack at 5000 K, held it at 3200 K for 4.5 ps, cooled it to 1400 K in 9 ps and then to 100 K, and relaxed it. r²SCAN at 500 eV (PAW, Γ point, dipole correction) then relaxed it for up to 12 steps, towards 0.12 eV/Å. Atoms tagged 0 stayed where the potentials put them, and those tagged 2 moved as one body. The undoped stacks' and crystalline oxides' values were calculated beforehand in the DFT code, with the same PAW files. A threshold shift is the vacuum step of a blank, which is the same stack with a layer of HfO₂, less this stack's.", "check_against_measurements": "This method missed its check: for six elements, differences between mean shifts were 0.32 V off, where 0.25 was allowed and predicting no change gives 0.44. That supports a large change's direction, and not its size. The other quantities are unchecked. No measured shift was compared for Be. No measured shift was compared for Ra.", "limits": "There is no silicon channel, gate metal or fixed charge, and the layer was put at the interface by hand. The potentials have no explicit long-range electrostatics. PET-MAD's energies favour large dipoles more than r²SCAN's do, so it probably exaggerates differences between layers. The slab's free faces can set its gap. The melt's height is fixed by an assumed volume for each oxide, which the added thickness mostly repeats.", "note": "This is one small glass. Its step scatters from glass to glass by 0.6 to 1.2 V, depending on the layer, so only the mean of many is a prediction. A state's shares are as the DFT code divides it among the atoms, and another division would give other shares.", "zero_of_the_shifts": "The blank only adds HfO₂ to HfO₂, which should shift nothing, yet its vacuum step lies 0.26 ± 0.05 V from that of the stack with no layer, for an unknown cause. So the zero of these shifts is unsure by about that much, and those from the blank were mostly more negative than the measured ones.", "threshold_shift_of_all_cells_V": {"mean": -0.628, "standard_error": 0.077, "cells": 128, "mean_from_the_stack_with_no_layer": -0.363}, "r2SCAN": {"vacuum_step_hafnia_less_silica_eV": -1.812, "slab_gap_eV": 3.947, "highest_filled_state_shares": {"O": 0.92, "Si": 0.0, "Hf": 0.03, "Ra": 0.02, "Be": 0.03}, "lowest_empty_state_shares": {"O": 0.42, "Si": 0.0, "Hf": 0.58, "Ra": 0.0, "Be": 0.0}, "threshold_shift_V": -0.573, "largest_force_left_eV_per_angstrom": 0.093, "dopants": {"Be": {"effective_coordination_number": 3.4, "oxygen_bond_angstrom": 1.601, "share_of_its_oxygens_on_Si": 0.5, "share_of_its_oxygens_on_Hf": 0.57}, "Ra": {"effective_coordination_number": 6.33, "oxygen_bond_angstrom": 2.854, "share_of_its_oxygens_on_Si": 0.48, "share_of_its_oxygens_on_Hf": 0.67}}, "Si_O_Si_bridges": 42, "oxygens_on_one_Si": 12, "O_O_bonds": 0}, "structure_from_the_learned_potentials": {"cell_angstrom": [10.5, 10.5, 29.0], "elements": "O Si Si Si O O O Si O O O Si Si O Si O Si Si Si O Si O O Si O O O Si Si O O O O O Si O O Si O O Si O O O O Si O O Si O O O O Si O Si O O O Si Si O O Si O O O O O O O O Hf O O Hf O O O O Hf O O Hf Hf O Hf O O O Hf O Hf O O O O O Hf O Hf O O O Hf O O Hf O O Hf Hf O O Hf O O O O Hf Hf O O O O Hf O Hf O O Hf O O O Hf O O O Hf O Hf O O Hf Ra Be Be O O Ra O O O Be Ra O Be O O Ra", "tags": "1110001111100100011011100101100111000101100000110010101100000111001000012121221112122112221111122121211122121111212222112211112222121122222211211111111111111111", "positions_angstrom": [[1.808, 3.865, 11.372], [3.314, 3.32, 11.213], [6.426, 7.332, 9.223], [1.159, 3.825, 6.024], [6.919, 7.622, 6.04], [6.469, 1.469, 6.261], [10.167, 4.309, 10.008], [0.251, 4.232, 11.503], [9.349, 0.752, 13.131], [7.745, 9.484, 10.798], [3.949, 9.756, 11.422], [8.874, 3.632, 6.35], [10.361, 4.846, 8.525], [1.983, 0.469, 12.853], [3.841, 4.795, 5.828], [1.033, 4.197, 7.611], [7.846, 0.888, 6.939], [7.339, 0.359, 10.08], [4.673, 9.73, 9.938], [4.77, 3.497, 5.429], [0.359, 6.586, 13.663], [10.146, 0.908, 10.456], [3.97, 1.778, 14.102], [8.081, 8.376, 6.924], [1.217, 0.791, 8.261], [0.2, 5.621, 12.34], [1.856, 8.238, 7.442], [2.684, 0.82, 14.26], [0.531, 10.457, 9.47], [8.982, 2.022, 6.643], [10.392, 9.069, 8.894], [1.462, 7.75, 13.606], [5.227, 8.228, 9.928], [9.33, 7.11, 13.97], [2.26, 1.358, 7.158], [3.602, 4.779, 7.427], [3.718, 9.927, 8.652], [9.309, 1.564, 11.704], [2.317, 4.683, 5.236], [7.816, 1.591, 11.077], [2.68, 0.277, 11.439], [7.567, 8.204, 8.483], [1.594, 2.268, 6.01], [10.159, 4.002, 5.398], [4.715, 6.122, 5.506], [6.066, 3.047, 6.312], [7.069, 7.126, 15.355], [5.718, 0.433, 9.95], [0.318, 7.854, 7.917], [0.245, 6.421, 8.691], [1.692, 9.987, 10.473], [8.157, 9.908, 6.383], [3.228, 1.726, 10.963], [4.162, 3.597, 8.37], [9.887, 3.026, 12.163], [7.871, 7.865, 14.176], [7.372, 3.883, 5.788], [3.384, 2.216, 7.971], [7.768, 0.681, 8.524], [3.17, 9.232, 7.275], [5.41, 7.195, 6.516], [4.034, 3.989, 9.923], [7.105, 6.745, 10.535], [8.747, 0.414, 14.582], [5.585, 6.609, 8.031], [2.811, 0.039, 6.382], [4.082, 3.905, 12.509], [9.612, 7.793, 6.796], [8.996, 4.578, 7.672], [4.389, 8.449, 6.584], [5.712, 3.369, 7.884], [6.978, 7.858, 12.836], [4.311, 0.0, 23.336], [0.663, 10.27, 18.526], [5.784, 0.002, 21.951], [6.136, 0.016, 19.433], [3.019, 8.758, 23.708], [8.304, 7.0, 21.756], [2.812, 9.855, 15.036], [9.851, 8.585, 20.049], [2.247, 5.306, 16.286], [8.307, 3.501, 21.758], [2.939, 0.565, 17.547], [4.312, 3.501, 23.338], [6.896, 5.254, 22.242], [8.295, 10.284, 18.623], [0.597, 8.109, 18.325], [5.779, 7.002, 21.948], [0.212, 1.75, 23.759], [0.212, 8.752, 23.761], [9.666, 0.179, 19.916], [9.5, 4.734, 19.376], [0.711, 3.71, 19.063], [7.796, 3.132, 17.495], [1.774, 5.16, 20.143], [3.058, 0.002, 21.75], [5.459, 8.75, 23.764], [2.057, 8.57, 19.926], [9.563, 3.501, 23.339], [6.281, 0.5, 17.493], [1.645, 5.255, 22.237], [2.976, 3.829, 18.161], [9.332, 7.181, 17.958], [0.662, 4.22, 17.18], [1.649, 1.753, 22.235], [0.528, 7.004, 21.946], [3.116, 7.046, 15.485], [6.899, 1.751, 22.244], [4.503, 1.405, 19.709], [8.2, 9.401, 14.616], [8.172, 1.239, 17.177], [8.329, 7.244, 19.697], [5.783, 3.502, 21.951], [9.643, 2.091, 19.106], [1.648, 8.754, 22.234], [0.532, 0.003, 21.945], [0.21, 5.252, 23.761], [5.457, 5.252, 23.764], [6.969, 8.657, 20.1], [3.909, 3.386, 19.838], [9.561, 7.002, 23.338], [8.31, 10.495, 21.758], [4.497, 9.382, 19.189], [1.814, 1.916, 20.072], [4.437, 5.256, 20.438], [2.877, 0.078, 19.47], [3.056, 3.504, 21.754], [9.566, 10.499, 23.337], [8.27, 5.254, 23.712], [8.272, 1.754, 23.713], [1.296, 0.134, 16.504], [3.016, 5.257, 23.708], [5.747, 3.805, 18.922], [7.131, 1.708, 20.174], [6.897, 8.752, 22.241], [3.052, 7.011, 21.752], [0.531, 3.504, 21.946], [3.02, 1.754, 23.707], [4.308, 7.003, 23.336], [5.46, 1.751, 23.764], [3.24, 6.696, 19.629], [1.985, 6.674, 17.989], [8.27, 8.751, 23.714], [7.838, 3.554, 19.504], [4.84, 2.51, 16.639], [2.097, 8.208, 15.038], [3.775, 3.335, 13.907], [9.746, 0.505, 15.959], [0.741, 5.626, 14.94], [4.322, 6.749, 12.708], [7.622, 1.408, 15.2], [1.033, 8.644, 16.388], [1.628, 1.596, 15.2], [5.58, 5.41, 19.316], [5.088, 8.451, 16.604], [4.879, 6.564, 18.436], [7.404, 8.086, 11.358], [7.105, 5.534, 20.002], [3.46, 4.229, 15.122], [8.873, 5.219, 16.17]]}, "structure_after_r2SCAN": {"cell_angstrom": [10.5, 10.5, 29.0], "elements": "O Si Si Si O O O Si O O O Si Si O Si O Si Si Si O Si O O Si O O O Si Si O O O O O Si O O Si O O Si O O O O Si O O Si O O O O Si O Si O O O Si Si O O Si O O O O O O O O Hf O O Hf O O O O Hf O O Hf Hf O Hf O O O Hf O Hf O O O O O Hf O Hf O O O Hf O O Hf O O Hf Hf O O Hf O O O O Hf Hf O O O O Hf O Hf O O Hf O O O Hf O O O Hf O Hf O O Hf Ra Be Be O O Ra O O O Be Ra O Be O O Ra", "tags": "1110001111100100011011100101100111000101100000110010101100000111001000012121221112122112221111122121211122121111212222112211112222121122222211211111111111111111", "positions_angstrom": [[1.784, 3.581, 11.255], [3.336, 3.197, 11.197], [6.427, 7.326, 9.215], [1.159, 3.825, 6.024], [6.919, 7.622, 6.04], [6.469, 1.469, 6.261], [10.157, 4.264, 9.986], [0.286, 4.089, 11.454], [9.54, 0.534, 13.014], [7.787, 9.398, 10.771], [3.928, 9.665, 11.435], [8.874, 3.632, 6.35], [10.361, 4.846, 8.525], [2.026, 0.502, 12.91], [3.841, 4.795, 5.828], [1.033, 4.197, 7.611], [7.846, 0.888, 6.939], [7.357, 0.284, 10.078], [4.656, 9.686, 9.955], [4.77, 3.497, 5.429], [0.552, 6.346, 13.638], [10.13, 0.923, 10.368], [4.182, 1.566, 14.035], [8.081, 8.376, 6.924], [1.217, 0.791, 8.261], [0.383, 5.477, 12.264], [1.856, 8.238, 7.442], [2.874, 0.662, 14.281], [0.547, 10.447, 9.462], [8.982, 2.022, 6.643], [10.392, 9.069, 8.894], [1.522, 7.607, 13.592], [5.221, 8.187, 9.928], [9.504, 6.673, 14.031], [2.26, 1.358, 7.158], [3.602, 4.779, 7.427], [3.718, 9.927, 8.652], [9.336, 1.462, 11.682], [2.317, 4.683, 5.236], [7.819, 1.48, 11.124], [2.693, 0.224, 11.483], [7.567, 8.204, 8.483], [1.594, 2.268, 6.01], [10.159, 4.002, 5.398], [4.715, 6.122, 5.506], [6.066, 3.047, 6.312], [7.268, 6.814, 15.315], [5.739, 0.351, 9.972], [0.318, 7.854, 7.917], [0.245, 6.421, 8.691], [1.656, 9.983, 10.523], [8.157, 9.908, 6.383], [3.336, 1.604, 10.934], [4.162, 3.597, 8.37], [9.873, 2.935, 12.15], [8.111, 7.53, 14.167], [7.372, 3.883, 5.788], [3.384, 2.216, 7.971], [7.768, 0.681, 8.524], [3.17, 9.232, 7.275], [5.41, 7.195, 6.516], [4.038, 3.948, 9.932], [7.103, 6.68, 10.496], [9.067, 0.066, 14.476], [5.585, 6.609, 8.031], [2.811, 0.039, 6.382], [4.051, 3.771, 12.519], [9.612, 7.793, 6.796], [8.996, 4.578, 7.672], [4.389, 8.449, 6.584], [5.712, 3.369, 7.884], [7.266, 7.63, 12.804], [4.977, -0.474, 23.407], [1.173, 9.879, 18.596], [6.449, -0.473, 22.022], [6.704, -0.519, 19.46], [3.684, 8.284, 23.779], [8.969, 6.525, 21.827], [2.986, 9.627, 14.902], [10.427, 8.158, 20.097], [2.6, 5.181, 16.111], [8.972, 3.026, 21.829], [3.477, -0.122, 17.561], [4.977, 3.027, 23.409], [7.561, 4.779, 22.313], [8.896, 9.917, 18.538], [1.18, 7.721, 18.405], [6.444, 6.528, 22.02], [0.878, 1.276, 23.83], [0.877, 8.278, 23.832], [10.133, -0.198, 19.955], [10.035, 4.435, 19.453], [1.342, 3.425, 19.102], [8.541, 2.579, 17.584], [2.334, 4.847, 20.192], [3.723, -0.472, 21.821], [6.125, 8.275, 23.835], [2.617, 8.149, 20.033], [10.229, 3.026, 23.41], [6.682, -0.029, 17.512], [2.31, 4.781, 22.308], [3.426, 3.152, 18.408], [9.954, 6.77, 18.0], [1.223, 4.108, 17.272], [2.314, 1.278, 22.306], [1.193, 6.53, 22.017], [3.396, 6.841, 15.218], [7.564, 1.277, 22.315], [5.15, 0.846, 19.75], [8.575, 9.045, 14.543], [8.495, 0.729, 17.036], [9.008, 6.698, 19.764], [6.449, 3.028, 22.022], [10.4, 1.786, 19.475], [2.313, 8.279, 22.305], [1.198, -0.472, 22.016], [0.875, 4.778, 23.832], [6.122, 4.778, 23.835], [7.656, 8.191, 20.163], [4.57, 2.832, 19.931], [10.227, 6.527, 23.409], [8.975, 10.021, 21.829], [5.075, 8.789, 19.352], [2.551, 1.366, 20.217], [5.003, 4.762, 20.448], [3.461, -0.405, 19.546], [3.721, 3.029, 21.825], [10.232, 10.024, 23.408], [8.935, 4.779, 23.783], [8.938, 1.279, 23.784], [1.703, -0.24, 16.593], [3.681, 4.783, 23.779], [6.37, 3.281, 18.961], [7.834, 1.154, 20.232], [7.562, 8.277, 22.312], [3.717, 6.536, 21.823], [1.196, 3.029, 22.017], [3.685, 1.28, 23.778], [4.974, 6.529, 23.408], [6.125, 1.277, 23.835], [3.947, 6.318, 19.663], [2.734, 6.413, 17.962], [8.935, 8.276, 23.785], [8.502, 3.068, 19.574], [5.09, 2.007, 16.63], [2.336, 8.002, 14.913], [3.991, 3.126, 13.915], [10.128, 0.147, 15.799], [1.05, 5.325, 14.828], [4.698, 6.574, 12.592], [7.891, 0.997, 15.119], [1.445, 8.284, 16.428], [2.049, 1.384, 15.472], [6.185, 4.887, 19.37], [5.329, 8.033, 16.64], [5.558, 6.07, 18.475], [7.557, 7.977, 11.33], [7.675, 5.025, 20.115], [3.852, 3.98, 15.192], [9.252, 4.865, 16.234]]}, "run_times": ["melt and quench of 2 cells with the learned potential PET-MAD, 64 runs (160 atoms): 2,158 to 6,108 s each on 4 vCPUs (AMD EPYC, Intel Xeon).", "r²SCAN relaxation, 128 runs (160 atoms): 242 to 1,417 s each on 16 vCPUs (AMD EPYC, Intel Xeon).", "HSE06 single point, 4 runs (160 atoms): 644 to 973 s each on 16 vCPUs (AMD EPYC, Intel Xeon)."]}